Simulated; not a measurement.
{"material": "amorphous SiO₂/largely crystalline HfO₂ with an oxide layer of 50% Dy and 50% Zr, at 3.6×10¹⁴ cations/cm²", "family": "thinner and thicker dipole layers between amorphous silica and largely crystalline hafnia", "design": {"dopant": "Dy", "codopant": "Zr", "share": 50, "cations": 4}, "added_cations_1e14_per_cm2": {"Dy": 1.81, "Zr": 1.81}, "method": "Learned potentials made this structure. NEP89 quenched the two films, and PET-MAD relaxed them, and then, with every mass set to 25 u, melted the middle of the stack at 5000 K, held it at 3200 K for 4.5 ps, cooled it to 1400 K in 9 ps and then to 100 K, and relaxed it. r²SCAN in our DFT code at 500 eV (PAW, Γ point, dipole correction) then relaxed it for up to 12 steps, towards 0.12 eV/Å. Atoms tagged 0 stayed where the potentials put them, and those tagged 2 moved as one body. The undoped stacks' and crystalline oxides' values were calculated beforehand in our DFT code, with the same PAW files. A threshold shift is the vacuum step of a blank, which is the same stack with a layer of HfO₂, less this stack's. The learned potential is poor for open 4f shells, so it melted Y in place of Dy, and only the DFT relaxation tells the two apart. There Dy is trivalent, with its 4f electrons held in the core, so their levels are left out of the gap. The blank's layer has as many cations as this one. What HSE06 adds to the blank is taken from a blank with eight. No cell was tested for whether bonds still join the silica to the hafnia.", "check_against_measurements": "At this dose the method failed its check. With La, Al and Y, mean shifts from the blank were 0.165 V off, where predicting no shift gives 0.166, though the three came out in the measured order. From the stack with no layer, which wasn't the check's zero, they were 0.05 V off. The measured values were interpolated or scaled from other doses, and the other elements and quantities are unchecked at this one. Measured with Dy alone, in other stacks: about −0.25 V from a 1 nm cap, of which an unknown share reached the interface (Van Elshocht et al., Journal of Vacuum Science and Technology B 27, 209, 2009). No measured shift was compared for Zr.", "limits": "There is no silicon channel, gate metal or fixed charge, and the layer was put at the interface by hand. The potentials have no explicit long-range electrostatics. PET-MAD's energies favour large dipoles more than r²SCAN's do, so it probably exaggerates differences between layers. The slab's free faces can set its gap. The melt's height is fixed by an assumed volume for each oxide, which the added thickness mostly repeats.", "note": "This is one small glass. Its step scatters from glass to glass by 0.6 to 1.2 V, depending on the layer, so only the mean of many is a prediction. A state's shares are as our DFT code divides it among the atoms, and another division would give other shares.", "caution": "Some of these results are doubtful; see the notes after them.", "zero_of_the_shifts": "The blank only adds HfO₂ to HfO₂, which should shift nothing, yet its vacuum step lies 0.21 ± 0.05 V from that of the stack with no layer, for an unknown cause. So the zero of these shifts is unsure by about that much, and those from the blank were mostly more negative than the measured ones. This layer's mean shift is negative from the blank and positive from the stack with no layer, so the calculation doesn't show which way it moves a threshold.", "threshold_shift_of_all_cells_V": {"mean": -0.064, "standard_error": 0.065, "cells": 128, "mean_from_the_stack_with_no_layer": 0.15}, "r2SCAN": {"vacuum_step_hafnia_less_silica_eV": -1.326, "slab_gap_eV": 3.662, "highest_filled_state_shares": {"O": 0.94, "Si": 0.02, "Hf": 0.03, "Dy": 0.01, "Zr": 0.0}, "lowest_empty_state_shares": {"O": 0.33, "Si": 0.01, "Hf": 0.01, "Dy": 0.03, "Zr": 0.62}, "threshold_shift_V": 0.103, "largest_force_left_eV_per_angstrom": 0.046, "dopants": {"Dy": {"effective_coordination_number": 4.41, "oxygen_bond_angstrom": 2.215, "share_of_its_oxygens_on_Si": 0.6, "share_of_its_oxygens_on_Hf": 0.4}, "Zr": {"effective_coordination_number": 4.27, "oxygen_bond_angstrom": 2.023, "share_of_its_oxygens_on_Si": 0.5, "share_of_its_oxygens_on_Hf": 0.5}}, "Si_O_Si_bridges": 43, "oxygens_on_one_Si": 10, "O_O_bonds": 0}, "structure_from_the_learned_potentials": {"cell_angstrom": [10.5, 10.5, 28.0], "elements": "O O Si O Si O Si O O O O Si O Si O O Si O O O O O O Si O O O O Si O O O Si Si Si O O Si O O Si O Si O O Si Si O O Si O Si Si O Si Si O O O O O O O O O O O Si O O Si Si Hf O O Hf O Hf Hf O O O O O O Hf O Hf O O O O O Hf Hf O Hf Hf O O Hf Hf O O Hf Hf Hf O O Hf O Hf O O O O O O Hf Hf O O O Hf O Hf O O O O O O O O O O O O Hf O O O Hf Hf O O O Dy O Zr Dy Zr O O O", "tags": "11100011000100101010111111001111011110100100110001010000101110011011010122222211221222221121222212211121121121211122221212121121112111112112112111111111111", "positions_angstrom": [[6.714, 2.877, 10.533], [2.951, 5.786, 9.967], [0.307, 6.336, 10.773], [10.055, 2.446, 9.005], [4.059, 4.326, 6.055], [10.076, 6.903, 7.846], [3.061, 6.021, 11.57], [7.874, 1.319, 12.315], [9.13, 8.247, 5.968], [6.52, 6.773, 7.81], [8.006, 0.011, 5.9], [5.36, 8.07, 11.444], [5.602, 4.932, 5.989], [1.937, 6.441, 5.747], [0.963, 7.496, 9.829], [5.473, 0.71, 6.637], [7.842, 3.61, 14.434], [7.048, 4.171, 8.042], [7.776, 4.874, 15.355], [9.766, 10.467, 7.753], [9.07, 0.382, 10.21], [5.481, 8.058, 9.828], [5.3, 9.602, 11.957], [3.78, 1.822, 9.293], [5.167, 4.739, 9.628], [9.48, 6.769, 11.622], [3.003, 5.303, 5.209], [2.064, 6.485, 7.372], [8.982, 0.183, 11.803], [7.045, 3.821, 12.954], [3.02, 3.19, 9.719], [3.528, 4.752, 12.472], [3.913, 1.186, 6.481], [8.195, 7.743, 11.399], [6.148, 3.517, 9.193], [6.722, 7.294, 11.969], [1.448, 6.107, 11.986], [9.46, 9.825, 6.263], [9.006, 3.547, 11.246], [7.665, 1.368, 8.094], [1.809, 9.397, 6.004], [8.102, 7.81, 9.775], [6.841, 5.403, 6.986], [6.835, 9.361, 8.013], [8.414, 9.186, 12.055], [10.375, 3.397, 10.363], [6.793, 7.977, 8.868], [0.389, 10.054, 5.479], [3.007, 0.001, 5.772], [6.436, 1.019, 15.533], [3.948, 2.685, 5.763], [3.624, 4.581, 9.142], [1.074, 7.456, 8.207], [0.328, 6.162, 5.442], [9.141, 1.09, 8.769], [9.542, 6.713, 6.32], [4.965, 1.722, 12.742], [3.537, 4.511, 7.536], [5.215, 2.313, 8.695], [2.962, 1.232, 17.07], [0.108, 4.978, 9.915], [3.166, 1.264, 7.927], [1.465, 8.93, 7.567], [0.947, 3.021, 11.468], [4.013, 7.275, 11.9], [2.218, 7.992, 5.242], [10.244, 0.365, 12.734], [7.692, 2.839, 11.776], [8.254, 5.712, 6.207], [3.854, 0.774, 10.505], [6.946, 0.243, 7.143], [4.311, 0.408, 12.033], [9.852, 8.757, 22.354], [2.849, 2.26, 20.785], [8.098, 4.664, 22.78], [8.101, 0.85, 21.265], [9.847, 2.262, 20.782], [4.6, 0.85, 21.268], [4.436, 5.223, 17.138], [8.103, 1.109, 19.136], [2.849, 7.508, 20.769], [1.1, 9.902, 22.786], [1.131, 8.91, 18.893], [8.104, 9.906, 22.786], [9.851, 4.98, 20.966], [6.351, 8.758, 22.358], [6.349, 10.234, 20.976], [1.102, 6.095, 21.248], [4.809, 3.645, 18.459], [4.96, 0.368, 15.362], [4.597, 9.905, 22.791], [2.895, 9.245, 17.108], [9.856, 7.508, 20.766], [2.851, 3.513, 22.367], [6.35, 3.516, 22.362], [8.098, 2.22, 22.738], [2.833, 2.599, 18.588], [9.849, 3.514, 22.364], [9.852, 10.234, 20.97], [6.333, 6.201, 17.215], [4.582, 10.268, 17.585], [8.278, 5.292, 17.26], [4.602, 2.218, 22.742], [2.794, 3.957, 17.096], [6.334, 7.653, 18.664], [1.101, 0.849, 21.264], [9.87, 2.599, 18.595], [1.113, 6.385, 19.054], [1.1, 7.459, 22.724], [9.915, 7.76, 18.667], [1.101, 4.658, 22.782], [1.095, 5.141, 17.125], [1.098, 3.637, 18.849], [4.581, 8.836, 18.984], [6.35, 4.981, 20.96], [8.103, 7.466, 22.72], [6.346, 2.26, 20.781], [2.852, 4.978, 20.968], [2.832, 7.72, 18.648], [8.101, 6.098, 21.246], [1.066, 5.093, 15.182], [4.602, 4.662, 22.782], [8.136, 6.352, 19.104], [2.85, 8.756, 22.356], [1.126, 1.142, 19.042], [8.156, 10.254, 17.569], [1.096, 2.215, 22.739], [4.547, 6.335, 19.085], [2.874, 6.498, 17.041], [8.126, 8.824, 18.958], [6.352, 7.511, 20.768], [1.195, 0.245, 15.351], [7.908, 3.664, 18.527], [6.398, 1.264, 17.169], [9.796, 1.231, 17.098], [9.868, 3.977, 17.106], [4.604, 7.465, 22.72], [9.866, 9.252, 17.125], [6.36, 2.482, 18.796], [2.85, 10.233, 20.973], [9.849, 6.53, 17.086], [4.612, 1.117, 19.135], [4.601, 6.097, 21.247], [1.122, 10.364, 17.445], [6.342, 9.205, 17.243], [3.083, 10.474, 13.001], [4.841, 4.562, 15.259], [1.23, 4.064, 13.399], [2.873, 2.728, 14.212], [4.711, 3.578, 13.616], [9.732, 0.911, 14.706], [2.973, 0.838, 14.764], [7.765, 0.124, 15.377], [6.667, 2.486, 14.906], [9.308, 2.997, 14.194]]}, "structure_after_r2SCAN": {"cell_angstrom": [10.5, 10.5, 28.0], "elements": "O O Si O Si O Si O O O O Si O Si O O Si O O O O O O Si O O O O Si O O O Si Si Si O O Si O O Si O Si O O Si Si O O Si O Si Si O Si Si O O O O O O O O O O O Si O O Si Si Hf O O Hf O Hf Hf O O O O O O Hf O Hf O O O O O Hf Hf O Hf Hf O O Hf Hf O O Hf Hf Hf O O Hf O Hf O O O O O O Hf Hf O O O Hf O Hf O O O O O O O O O O O O Hf O O O Hf Hf O O O Dy O Zr Dy Zr O O O", "tags": "11100011000100101010111111001111011110100100110001010000101110011011010122222211221222221121222212211121121121211122221212121121112111112112112111111111111", "positions_angstrom": [[6.797, 2.924, 10.542], [2.977, 5.746, 10.004], [0.352, 6.297, 10.784], [10.055, 2.446, 9.005], [4.059, 4.326, 6.055], [10.076, 6.903, 7.846], [3.091, 5.964, 11.61], [7.906, 1.262, 12.283], [9.13, 8.247, 5.968], [6.52, 6.773, 7.81], [8.006, 0.011, 5.9], [5.389, 8.017, 11.446], [5.602, 4.932, 5.989], [1.937, 6.441, 5.747], [0.989, 7.464, 9.832], [5.473, 0.71, 6.637], [7.967, 3.386, 14.484], [7.048, 4.171, 8.042], [7.924, 4.622, 15.444], [9.766, 10.467, 7.753], [9.096, 0.359, 10.197], [5.483, 8.019, 9.83], [5.348, 9.554, 11.941], [3.797, 1.791, 9.303], [5.178, 4.71, 9.64], [9.507, 6.73, 11.6], [3.003, 5.303, 5.209], [2.064, 6.485, 7.372], [9.019, 0.136, 11.788], [7.146, 3.704, 13.036], [3.043, 3.162, 9.718], [3.556, 4.698, 12.526], [3.913, 1.186, 6.481], [8.223, 7.703, 11.381], [6.173, 3.502, 9.204], [6.754, 7.241, 11.956], [1.477, 6.052, 12.01], [9.46, 9.825, 6.263], [9.091, 3.511, 11.31], [7.665, 1.368, 8.094], [1.809, 9.397, 6.004], [8.108, 7.796, 9.761], [6.841, 5.403, 6.986], [6.835, 9.361, 8.013], [8.438, 9.145, 12.034], [10.424, 3.361, 10.369], [6.793, 7.977, 8.868], [0.389, 10.054, 5.479], [3.007, 0.001, 5.772], [6.592, 0.775, 15.563], [3.948, 2.685, 5.763], [3.637, 4.558, 9.146], [1.074, 7.456, 8.207], [0.328, 6.162, 5.442], [9.141, 1.09, 8.769], [9.542, 6.713, 6.32], [5.06, 1.668, 12.699], [3.537, 4.511, 7.536], [5.248, 2.276, 8.743], [3.143, 0.971, 17.113], [0.157, 4.94, 9.925], [3.166, 1.264, 7.927], [1.465, 8.93, 7.567], [1.02, 2.947, 11.434], [4.05, 7.22, 11.926], [2.218, 7.992, 5.242], [10.289, 0.288, 12.716], [7.761, 2.796, 11.788], [8.254, 5.712, 6.207], [3.872, 0.726, 10.502], [6.946, 0.243, 7.143], [4.364, 0.36, 12.022], [10.026, 8.47, 22.414], [3.022, 1.973, 20.845], [8.271, 4.377, 22.841], [8.275, 0.563, 21.326], [10.02, 1.975, 20.842], [4.773, 0.563, 21.329], [4.603, 4.957, 17.218], [8.261, 0.819, 19.188], [3.023, 7.22, 20.829], [1.274, 9.615, 22.846], [1.293, 8.639, 18.946], [8.277, 9.619, 22.847], [10.024, 4.693, 21.026], [6.525, 8.472, 22.418], [6.523, 9.947, 21.036], [1.276, 5.808, 21.309], [4.985, 3.368, 18.52], [5.111, 0.143, 15.367], [4.771, 9.618, 22.851], [3.052, 8.975, 17.168], [10.029, 7.221, 20.826], [3.025, 3.226, 22.427], [6.524, 3.229, 22.422], [8.272, 1.933, 22.798], [3.008, 2.323, 18.648], [10.022, 3.227, 22.424], [10.026, 9.947, 21.03], [6.5, 5.929, 17.299], [4.745, 9.991, 17.631], [8.446, 5.007, 17.34], [4.776, 1.931, 22.802], [2.968, 3.685, 17.155], [6.502, 7.385, 18.723], [1.274, 0.562, 21.324], [10.036, 2.314, 18.657], [1.287, 6.106, 19.112], [1.274, 7.172, 22.784], [10.082, 7.484, 18.726], [1.274, 4.371, 22.842], [1.26, 4.867, 17.176], [1.27, 3.345, 18.906], [4.747, 8.567, 19.037], [6.524, 4.694, 21.021], [8.277, 7.178, 22.78], [6.519, 1.974, 20.842], [3.026, 4.691, 21.028], [2.995, 7.448, 18.707], [8.275, 5.812, 21.307], [1.202, 4.86, 15.241], [4.776, 4.375, 22.843], [8.312, 6.073, 19.17], [3.024, 8.469, 22.417], [1.301, 0.854, 19.089], [8.322, 9.978, 17.61], [1.27, 1.928, 22.799], [4.706, 6.059, 19.144], [3.05, 6.234, 17.097], [8.292, 8.551, 19.005], [6.526, 7.224, 20.828], [1.351, 0.06, 15.39], [8.07, 3.374, 18.588], [6.552, 1.003, 17.2], [9.951, 0.954, 17.154], [10.038, 3.694, 17.174], [4.778, 7.178, 22.78], [10.034, 8.972, 17.174], [6.526, 2.193, 18.858], [3.024, 9.946, 21.033], [10.011, 6.251, 17.152], [4.785, 0.831, 19.188], [4.775, 5.81, 21.307], [1.28, 10.086, 17.489], [6.504, 8.934, 17.297], [3.167, 10.425, 13.024], [5.003, 4.344, 15.308], [1.336, 3.908, 13.402], [2.983, 2.588, 14.227], [4.783, 3.487, 13.62], [9.876, 0.698, 14.745], [3.122, 0.697, 14.831], [7.924, -0.124, 15.415], [6.831, 2.239, 14.938], [9.438, 2.782, 14.226]]}, "notes_on_the_results": {"known_limit": "Where our DFT code holds a lanthanide's 4f shell in the core, it uses pslibrary's PAW files with an added f projector. That projector was set by agreement with VASP, so a repeat in VASP isn't wholly independent. "}, "run_times": ["melt and quench of 2 cells with the learned potential PET-MAD, 64 runs (155 atoms): 1,913 to 5,503 s each on 4 vCPUs (AMD EPYC, Intel Xeon).", "r²SCAN relaxation in our DFT code, 128 runs (155 atoms): 96 to 713 s each on 16 vCPUs (AMD EPYC, Intel Xeon).", "HSE06 single point in our DFT code, 4 runs (155 atoms): 552 to 812 s each on 16 vCPUs (AMD EPYC)."]}